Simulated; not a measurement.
{"formula": "Pd", "space_group": "Fm-3m", "property": "band gap", "method": {"name": "HSE06, without phonons or spin–orbit coupling", "program": "dft", "known_error": "In our tests HSE06 closed several narrow gaps, of up to 0.3 eV, and an optical one of 0.75 eV. A zero can also be false where the real crystal has a lower symmetry."}, "caution": "The crystal's structure or ground state is in some doubt; see the notes after the results.", "values": {"band_gap_eV": 0.0}, "measured": ["Measured: band gap 0 eV (a metal, no gap)."], "structure": {"cell": {"a": 3.912}, "sites": [["Pd", "4a", 0, 0, 0]], "relaxed_in": "r²SCAN", "starting_structure": "a measured one from the Crystallography Open Database"}, "ground_state": {"method": "r²SCAN", "program": "dft", "energy_above_hull_meV_per_atom": 0, "band_gap_eV": 0.0, "magnetic_order": "ferromagnetic"}, "notes_on_the_results": {"notes": ["Neither spin has a gap at the Fermi level in HSE06.", "The remaining notes are on the crystal's structure and ground state.", "Learned potentials relaxed some other structures of this formula and put them higher, and DFT didn't calculate them, so one may still be lower.", "DFT often gives a metal weak moments that the real one lacks, so this one's may not be real."]}, "run_times": {"this_property": ["HSE06 single point with band energies (1 atom, 10×10×10 k-mesh, bands at 5 k-points, spin-polarised): 32 s on 16 vCPUs (AMD EPYC).", "HSE06 single point (1 atom, 10×10×10 k-mesh, spin-polarised): 7 s on 16 vCPUs (AMD EPYC).", "Together these used 10 vCPU-minutes."]}}